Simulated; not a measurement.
{"formula": "IrPt2B2", "space_group": "C2/m", "property": "plasma frequency and Fermi velocity", "method": {"name": "r²SCAN", "program": "The DFT code and BoltzTraP2 26.3.1", "known_error": "In our tests on 28 metals, its plasma frequencies missed the measured ones by 13% in the median and were mostly too high, most of all in the magnets Fe and FeSn, at 1.7 and 2.6 times the measured."}, "notes": ["BoltzTraP2 interpolated the bands from 482 irreducible k-points. The sums over the Fermi surface are at 300 K, without spin–orbit coupling. The plasma frequency is Drude's, unscreened. All electrons are taken to have one mean free path λ, which isn't calculated. Correlations that make electrons heavier are left out."], "structure": {"cell": {"a": 12.499, "b": 3.569, "c": 5.593, "beta": 102.45}, "sites": [["Ir", "4i", 0.2261, 0, 0.1945], ["Pt", "4i", 0.0972, 0, 0.7004], ["Pt", "4i", 0.4347, 0, 0.7526], ["B", "4i", 0.2551, 0, 0.5803], ["B", "4i", 0.3828, 0, 0.0819]], "relaxed_in": "r²SCAN", "starting_structure": "a calculated one from the Alexandria database"}, "values": {"plasma_frequency_eV": 4.63, "rms_fermi_velocity_1e5_m_per_s": 5.98, "resistivity_times_mean_free_path_1e-16_ohm_m2": 14.2, "lowest_plasma_frequency_eV": 3.81, "highest_plasma_frequency_eV": 5.08, "resistivity_times_mean_free_path_along_best_axis_1e-16_ohm_m2": 12.1, "resistivity_times_mean_free_path_along_worst_axis_1e-16_ohm_m2": 20.5}, "ground_state": {"method": "r²SCAN", "program": "dft", "energy_above_hull_meV_per_atom": 75, "magnetic_order": "none"}, "notes_on_the_results": {"notes": ["The plasma frequency is 5.08 eV along b, 4.90 at 3° from the normal to the bc plane and 3.81 at 3° from c, with a root mean square of 4.63. On their own k-mesh, these sums have 0.28 states per eV and atom at the Fermi level.", "The resistivity times λ is 12.1 × 10⁻¹⁶ Ω m² along b, 12.4 at 4° from the normal to the bc plane and 20.5 at 4° from c, with a harmonic mean of 14.2."]}, "run_times": {"this_property": ["r²SCAN single point with band energies, 3 runs (10 atoms, 392 k-points): from 10 s (bands at 165 k-points) to 16 s (bands at 482 k-points) on 16 vCPUs (AMD EPYC), summing to 38 s.", "BoltzTraP2, band interpolation and Boltzmann transport, 2 runs (10 atoms, 4 bands): 7 s (165 irreducible k-points) and 8 s (482 irreducible k-points) on 4 vCPUs (AMD EPYC).", "Together these used 11 vCPU-minutes."]}}